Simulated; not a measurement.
{"material": "amorphous SiO₂/largely crystalline HfO₂ with an oxide layer of 75% Rb and 25% Mg", "family": "dipole layers between amorphous silica and largely crystalline hafnia", "design": {"dopant": "Rb", "codopant": "Mg", "share": 25}, "added_cations_1e14_per_cm2": {"Mg": 1.81, "Rb": 5.44}, "method": "Learned potentials made this structure. NEP89 quenched the two films, and PET-MAD relaxed them, and then, with every mass set to 25 u, melted the middle of the stack at 5000 K, held it at 3200 K for 4.5 ps, cooled it to 1400 K in 9 ps and then to 100 K, and relaxed it. r²SCAN at 500 eV (PAW, Γ point, dipole correction) then relaxed it for up to 12 steps, towards 0.12 eV/Å. Atoms tagged 0 stayed where the potentials put them, and those tagged 2 moved as one body. The undoped stacks' and crystalline oxides' values were calculated beforehand in the DFT code, with the same PAW files. A threshold shift is the vacuum step of a blank, which is the same stack with a layer of HfO₂, less this stack's.", "check_against_measurements": "This method missed its check: for six elements, differences between mean shifts were 0.32 V off, where 0.25 was allowed and predicting no change gives 0.44. That supports a large change's direction, and not its size. The other quantities are unchecked. No measured shift was compared for Rb.", "limits": "There is no silicon channel, gate metal or fixed charge, and the layer was put at the interface by hand. The potentials have no explicit long-range electrostatics. PET-MAD's energies favour large dipoles more than r²SCAN's do, so it probably exaggerates differences between layers. The slab's free faces can set its gap. The melt's height is fixed by an assumed volume for each oxide, which the added thickness mostly repeats.", "note": "This is one small glass. Its step scatters from glass to glass by 0.6 to 1.2 V, depending on the layer, so only the mean of many is a prediction. A state's shares are as the DFT code divides it among the atoms, and another division would give other shares.", "zero_of_the_shifts": "The blank only adds HfO₂ to HfO₂, which should shift nothing, yet its vacuum step lies 0.26 ± 0.05 V from that of the stack with no layer, for an unknown cause. So the zero of these shifts is unsure by about that much, and those from the blank were mostly more negative than the measured ones.", "threshold_shift_of_all_cells_V": {"mean": -1.719, "standard_error": 0.12, "cells": 122, "mean_from_the_stack_with_no_layer": -1.463}, "r2SCAN": {"vacuum_step_hafnia_less_silica_eV": 2.13, "slab_gap_eV": 2.15, "highest_filled_state_shares": {"O": 0.95, "Si": 0.0, "Hf": 0.04, "Rb": 0.0, "Mg": 0.0}, "lowest_empty_state_shares": {"O": 0.71, "Si": 0.23, "Hf": 0.0, "Rb": 0.06, "Mg": 0.0}, "threshold_shift_V": -4.054, "largest_force_left_eV_per_angstrom": 0.496, "dopants": {"Mg": {"effective_coordination_number": 4.27, "oxygen_bond_angstrom": 2.026, "share_of_its_oxygens_on_Si": 0.11, "share_of_its_oxygens_on_Hf": 0.89}, "Rb": {"effective_coordination_number": 5.15, "oxygen_bond_angstrom": 2.887, "share_of_its_oxygens_on_Si": 0.48, "share_of_its_oxygens_on_Hf": 0.52}}, "Si_O_Si_bridges": 47, "oxygens_on_one_Si": 2, "O_O_bonds": 0}, "structure_from_the_learned_potentials": {"cell_angstrom": [10.5, 10.5, 29.0], "elements": "O O O O O Si O Si O O O O Si O Si O Si O Si O O O O Si O Si Si Si O Si O O O Si O Si Si O Si Si O O Si O O Si O Si O O O O O O O Si Si O O O O Si O O O O O O Si O O Si O O O O Hf O Hf Hf Hf Hf O O O O O O O Hf O O O O O O Hf O Hf Hf O O O O O O Hf O O O O Hf O Hf O O O Hf O Hf O O O O Hf O O O O O Hf Hf Hf O O Hf Hf O O Hf O Hf Hf Hf O Rb O Mg Rb Rb O Rb O Rb O Mg Rb", "tags": "1110100010101001100111111110100100011111110100100011001110100000010000101121112222212122212111212212111121221121212122222211221222121111121121121111111111111", "positions_angstrom": [[3.825, 2.064, 9.94], [2.629, 7.667, 9.805], [5.954, 5.73, 11.569], [7.817, 4.798, 7.949], [0.203, 4.269, 12.024], [1.522, 1.25, 6.198], [5.402, 3.393, 7.692], [4.64, 0.647, 6.329], [6.046, 10.142, 12.946], [2.52, 8.545, 5.378], [4.28, 4.742, 9.715], [1.077, 5.396, 6.679], [4.282, 0.63, 9.319], [9.558, 6.74, 7.91], [8.636, 4.002, 6.792], [9.557, 0.937, 9.377], [3.119, 7.679, 11.34], [3.071, 0.876, 6.084], [10.462, 2.067, 8.551], [4.419, 8.612, 11.611], [2.066, 8.358, 12.311], [7.623, 6.71, 9.819], [3.926, 0.85, 12.267], [9.886, 5.513, 11.431], [10.054, 1.691, 11.791], [0.429, 8.271, 12.298], [4.941, 10.129, 11.813], [1.106, 8.886, 6.095], [8.432, 5.676, 12.152], [4.436, 5.568, 5.697], [0.708, 10.421, 5.635], [0.684, 2.896, 9.755], [4.964, 9.688, 5.695], [10.241, 6.297, 6.49], [1.336, 2.779, 5.592], [7.607, 9.615, 12.715], [4.523, 5.06, 11.283], [8.073, 0.004, 11.368], [3.559, 2.273, 11.543], [9.591, 0.355, 10.959], [3.427, 6.14, 11.787], [9.54, 5.002, 9.908], [2.011, 4.146, 6.225], [10.497, 9.57, 11.339], [1.316, 8.785, 7.722], [4.153, 4.334, 8.177], [2.05, 2.516, 11.975], [5.995, 3.208, 6.168], [0.04, 7.7, 5.712], [4.352, 5.691, 7.318], [0.116, 6.934, 11.368], [8.4, 9.833, 14.01], [7.597, 3.036, 6.062], [9.241, 5.176, 5.823], [2.968, 10.202, 9.324], [0.598, 2.856, 11.373], [7.307, 6.629, 11.435], [9.753, 3.099, 7.534], [7.326, 8.072, 12.11], [5.626, 4.54, 5.303], [3.855, 8.33, 7.617], [4.02, 8.399, 5.987], [4.667, 7.1, 5.251], [5.421, 1.825, 5.563], [1.115, 1.322, 7.743], [5.433, 0.096, 10.332], [2.792, 3.655, 7.578], [5.012, 0.698, 7.913], [2.661, 8.774, 8.639], [3.067, 4.83, 5.183], [4.446, 3.575, 11.986], [8.626, 5.834, 8.878], [3.898, 0.359, 18.009], [7.874, 8.119, 18.576], [2.176, 2.039, 23.816], [5.596, 5.516, 20.235], [4.003, 9.452, 19.614], [5.702, 8.442, 19.925], [7.426, 8.437, 23.389], [2.174, 5.851, 22.294], [0.426, 8.438, 23.392], [0.426, 3.187, 23.391], [7.426, 6.964, 22.001], [9.205, 10.415, 20.122], [0.425, 9.689, 21.807], [7.32, 5.45, 18.153], [0.426, 1.716, 22.001], [5.677, 7.292, 23.815], [0.426, 4.439, 21.808], [4.854, 4.398, 16.515], [9.174, 9.731, 23.762], [1.264, 2.552, 16.858], [2.269, 5.614, 20.084], [9.08, 6.859, 16.272], [9.175, 2.039, 23.815], [9.194, 5.614, 20.175], [3.926, 8.437, 23.392], [7.425, 1.714, 22.001], [5.559, 1.588, 18.191], [5.675, 5.851, 22.293], [9.05, 3.081, 19.462], [1.948, 3.066, 19.748], [3.809, 2.899, 18.057], [5.951, 2.69, 16.511], [2.175, 7.29, 23.817], [2.199, 0.414, 20.178], [5.675, 0.602, 22.291], [9.176, 7.29, 23.816], [5.601, 0.468, 20.134], [0.281, 4.914, 14.854], [3.924, 4.437, 21.81], [0.555, 9.563, 19.64], [7.425, 9.688, 21.805], [2.278, 6.95, 18.46], [3.924, 9.687, 21.808], [3.253, 4.179, 15.407], [2.173, 9.732, 23.765], [2.175, 0.602, 22.292], [0.426, 6.965, 22.002], [9.176, 0.602, 22.29], [5.675, 2.041, 23.816], [5.675, 4.483, 23.767], [2.285, 8.404, 19.937], [5.825, 3.08, 19.538], [7.425, 3.186, 23.392], [3.926, 1.715, 22.002], [4.007, 5.464, 18.099], [3.925, 6.963, 22.005], [7.423, 4.438, 21.808], [2.172, 4.482, 23.768], [7.432, 4.276, 19.73], [9.176, 5.851, 22.292], [7.313, 9.708, 19.617], [1.783, 6.598, 16.488], [0.272, 7.793, 18.654], [2.183, 1.562, 18.375], [3.883, 4.21, 19.689], [9.175, 4.48, 23.765], [0.858, 0.08, 17.997], [1.441, 4.491, 16.265], [5.676, 9.732, 23.764], [0.201, 4.107, 19.739], [9.122, 6.653, 18.16], [3.926, 3.186, 23.392], [5.728, 5.782, 15.582], [8.11, 4.473, 15.188], [0.318, 5.076, 18.02], [5.68, 6.853, 18.76], [9.358, 0.76, 16.313], [3.381, 1.434, 15.091], [3.964, 8.01, 18.088], [6.904, 8.449, 15.906], [7.036, 0.275, 17.925], [3.676, 7.231, 14.717], [0.02, 8.086, 13.778], [0.153, 6.872, 15.237], [7.102, 2.64, 10.151]]}, "structure_after_r2SCAN": {"cell_angstrom": [10.5, 10.5, 29.0], "elements": "O O O O O Si O Si O O O O Si O Si O Si O Si O O O O Si O Si Si Si O Si O O O Si O Si Si O Si Si O O Si O O Si O Si O O O O O O O Si Si O O O O Si O O O O O O Si O O Si O O O O Hf O Hf Hf Hf Hf O O O O O O O Hf O O O O O O Hf O Hf Hf O O O O O O Hf O O O O Hf O Hf O O O Hf O Hf O O O O Hf O O O O O Hf Hf Hf O O Hf Hf O O Hf O Hf Hf Hf O Rb O Mg Rb Rb O Rb O Rb O Mg Rb", "tags": "1110100010101001100111111110100100011111110100100011001110100000010000101121112222212122212111212212111121221121212122222211221222121111121121121111111111111", "positions_angstrom": [[3.886, 2.072, 9.972], [2.632, 7.76, 9.886], [5.886, 5.879, 11.452], [7.817, 4.798, 7.949], [-0.102, 4.002, 12.063], [1.522, 1.25, 6.198], [5.402, 3.393, 7.692], [4.64, 0.647, 6.329], [6.075, 10.228, 12.918], [2.52, 8.545, 5.378], [4.171, 4.772, 9.708], [1.077, 5.396, 6.679], [4.302, 0.631, 9.334], [9.558, 6.74, 7.91], [8.636, 4.002, 6.792], [9.564, 0.92, 9.34], [3.008, 7.701, 11.466], [3.071, 0.876, 6.084], [10.462, 2.067, 8.551], [4.231, 8.687, 11.861], [1.831, 8.261, 12.398], [7.674, 6.804, 9.779], [3.922, 0.928, 12.314], [9.773, 5.35, 11.439], [10.393, 1.365, 11.757], [0.235, 8.072, 12.106], [4.881, 10.158, 11.888], [1.106, 8.886, 6.095], [8.315, 5.678, 12.078], [4.436, 5.568, 5.697], [0.708, 10.421, 5.635], [0.692, 2.887, 9.747], [4.964, 9.688, 5.695], [10.241, 6.297, 6.49], [1.336, 2.779, 5.592], [7.626, 9.661, 12.76], [4.477, 5.137, 11.254], [8.154, 0.029, 11.408], [3.639, 2.343, 11.574], [9.651, 0.203, 10.841], [3.348, 6.147, 11.791], [9.426, 4.885, 9.902], [2.011, 4.146, 6.225], [10.41, 9.288, 11.008], [1.316, 8.785, 7.722], [4.153, 4.334, 8.177], [2.139, 2.731, 11.948], [5.995, 3.208, 6.168], [0.04, 7.7, 5.712], [4.352, 5.691, 7.318], [0.191, 6.652, 11.261], [8.329, 9.996, 14.089], [7.597, 3.036, 6.062], [9.241, 5.176, 5.823], [2.956, 10.242, 9.254], [0.65, 2.755, 11.353], [7.275, 6.724, 11.373], [9.753, 3.099, 7.534], [7.295, 8.14, 12.097], [5.626, 4.54, 5.303], [3.855, 8.33, 7.617], [4.02, 8.399, 5.987], [4.667, 7.1, 5.251], [5.421, 1.825, 5.563], [1.115, 1.322, 7.743], [5.363, -0.016, 10.365], [2.792, 3.655, 7.578], [5.012, 0.698, 7.913], [2.661, 8.774, 8.639], [3.067, 4.83, 5.183], [4.562, 3.646, 11.967], [8.626, 5.834, 8.878], [2.242, 0.329, 17.842], [6.523, 8.333, 18.353], [0.544, 2.063, 23.641], [3.948, 5.54, 20.034], [2.384, 9.429, 19.451], [4.142, 8.429, 19.612], [5.793, 8.461, 23.214], [0.542, 5.874, 22.119], [-1.207, 8.462, 23.217], [-1.206, 3.21, 23.216], [5.794, 6.988, 21.826], [7.586, 10.536, 19.948], [-1.208, 9.712, 21.632], [5.722, 5.622, 17.981], [-1.206, 1.739, 21.826], [4.044, 7.316, 23.64], [-1.206, 4.462, 21.634], [3.117, 4.255, 16.266], [7.541, 9.755, 23.587], [-0.484, 2.72, 16.927], [0.647, 5.63, 19.929], [7.624, 6.978, 16.013], [7.542, 2.063, 23.64], [7.59, 5.686, 19.972], [2.294, 8.46, 23.217], [5.792, 1.738, 21.826], [3.9, 1.591, 18.043], [4.042, 5.874, 22.118], [7.453, 3.218, 19.165], [0.351, 3.099, 19.654], [2.194, 2.866, 17.928], [4.441, 2.729, 16.423], [0.543, 7.314, 23.642], [0.557, 0.427, 20.007], [4.042, 0.625, 22.116], [7.543, 7.314, 23.642], [3.951, 0.479, 19.954], [-1.323, 4.905, 14.67], [2.291, 4.46, 21.635], [-1.088, 9.612, 19.468], [5.792, 9.711, 21.63], [0.561, 6.939, 18.329], [2.291, 9.71, 21.633], [1.524, 3.842, 15.193], [0.54, 9.756, 23.59], [0.542, 0.625, 22.117], [-1.207, 6.988, 21.827], [7.543, 0.626, 22.115], [4.043, 2.065, 23.641], [4.042, 4.506, 23.592], [0.638, 8.422, 19.773], [4.258, 3.119, 19.346], [5.793, 3.21, 23.217], [2.293, 1.738, 21.827], [2.352, 5.388, 17.864], [2.293, 6.987, 21.83], [5.791, 4.461, 21.633], [0.54, 4.505, 23.593], [5.815, 4.391, 19.544], [7.543, 5.875, 22.117], [5.703, 9.746, 19.461], [0.298, 6.596, 16.244], [-1.308, 7.866, 18.432], [0.57, 1.59, 18.288], [2.286, 4.215, 19.534], [7.542, 4.504, 23.59], [-0.78, 0.149, 17.822], [-0.142, 4.551, 16.097], [4.043, 9.756, 23.589], [-1.367, 4.191, 19.568], [7.543, 6.741, 17.937], [2.293, 3.21, 23.218], [3.965, 5.671, 15.344], [6.429, 4.673, 15.152], [-1.167, 5.27, 17.896], [3.921, 6.798, 18.503], [7.569, 1.57, 16.955], [0.318, 1.098, 14.7], [2.291, 7.963, 17.96], [5.947, 9.052, 15.71], [5.372, 0.282, 17.751], [2.405, 7.846, 15.247], [-0.581, 7.945, 13.407], [-1.25, 6.93, 14.986], [7.384, 2.838, 11.552]]}, "run_times": ["melt and quench of 2 cells with the learned potential PET-MAD, 64 runs (157 atoms): 2,213 to 6,063 s each on 4 vCPUs (AMD EPYC, Intel Xeon).", "r²SCAN relaxation, 122 runs (157 atoms): 121 to 1,077 s each on 16 vCPUs (AMD EPYC, Intel Xeon).", "HSE06 single point, 4 runs (157 atoms): 434 to 821 s each on 16 vCPUs (AMD EPYC, Intel Xeon)."]}